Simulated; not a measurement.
{"formula": "BaV3O8", "space_group": "P-1", "property": "band gap and magnetic moments under pressure", "method": {"name": "r²SCAN+U (U = 1 eV on V), from cells of slightly less and more volume with the shape and atoms relaxed, at 0 K", "program": "dft", "known_error": "In our tests of r²SCAN on nine mostly stiff crystals without moments, the gap's dE/d ln V was on average 1.0 eV from the measured one and its dE/dP 7 meV per GPa, though a soft crystal's error per GPa can be many times that, and those tests say nothing of a magnet's slopes."}, "notes": ["The remaining notes are on the crystal's structure and ground state.", "r²SCAN+U can choose the wrong magnetic order, or give one to a crystal that really has none.", "A U can give moments to a compound with one d electron that really has none, as it does the metal SrVO₃, and VO₂, whose ions really pair.", "With a U, an order of the d orbitals can distort a crystal far more than it really does."], "caution": "Some of these results are doubtful; see the notes after them.", "structure": {"cell": {"a": 5.028, "b": 5.046, "c": 7.808, "alpha": 89.72, "beta": 71.23, "gamma": 60.32}, "sites": [["Ba", "1a", 0, 0, 0], ["V", "1g", 0, 0.5, 0.5], ["V", "2i", 0.4769, 0.7651, 0.2842], ["O", "2i", 0.1216, 0.758, 0.3437], ["O", "2i", 0.2156, 0.5245, 0.6477], ["O", "2i", 0.3642, 0.3169, 0.9441], ["O", "2i", 0.4076, 0.1292, 0.3394]], "relaxed_in": "r²SCAN+U (U = 1 eV on V)", "starting_structure": "a calculated one from the Alexandria database"}, "values": {"gap_slope_with_pressure_meV_per_GPa": -16.8, "gap_slope_with_log_volume_eV": 0.82, "least_direct_gap_slope_with_log_volume_eV": 1.14, "log_moment_slope_with_log_volume": 0.15, "hydrostatic_bulk_modulus_GPa": 48.7}, "ground_state": {"method": "r²SCAN+U", "program": "dft", "energy_above_hull_meV_per_atom": 54, "band_gap_eV": 1.2, "magnetic_order": "ferromagnetic", "kind_of_order_is_decided_in_this_method": false}, "notes_on_the_results": {"notes": ["With 2% less and more volume (steps of 0.02 in ln V), and the shape and atoms relaxed, in the same magnetic order, the pressure changes by +1.05 and −0.90 GPa, which is a bulk modulus of 48.7 GPa. Each 1% of volume changes a by 0.20%, b by 0.20% and c by 0.58%, and the angles too.", "The r²SCAN+U gap changes by −16 meV when squeezed and by +16 meV when stretched, so dE/d ln V is 0.82 eV and dE/dP is −16.8 meV per GPa.", "The least direct gap changes by −23 meV when squeezed and by +23 meV when stretched, so its dE/d ln V is 1.14 eV and its dE/dP is −23.3 meV per GPa.", "The integral of the spin density's size, which is 0.10 μB per atom, changes by −0.30% when squeezed and by +0.29% when stretched, so d ln m/d ln V is 0.15. The net moment doesn't change.", "A slope of under 1 eV in the volume is within the method's error, so even its sign is unsure.", "The remaining notes are on the crystal's structure and ground state.", "The crystal's relaxation began in space group R-3 with 12 atoms in the primitive cell, and didn't keep that symmetry.", "The crystal lies 54 meV per atom above another structure of this formula, one from the Materials Project in space group P2_1/m.", "The magnetic order is undecided, since the lowest states are too close to rank with confidence."]}, "run_times": {"this_property": ["r²SCAN+U relaxation in a fixed cell, 11 runs (12 atoms, 256 k-points, spin-polarised): from 27 s (1 step) to 2.1 min (7 steps) on 16 vCPUs (AMD EPYC), summing to 13 min.", "r²SCAN+U single point with band energies, 3 runs (12 atoms, 256 k-points, spin-polarised): from 21 s to 39 s (both of those: bands at 117 k-points) on 16 vCPUs (AMD EPYC), summing to 97 s.", "Together these used 3.9 vCPU-hours."]}}